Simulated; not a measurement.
{"formula": "YScNb2Ge2", "space_group": "P4mm", "property": "Bader charges", "method": {"name": "r²SCAN, with Bader's analysis of the density", "program": "our DFT code", "known_error": "In our tests on over 100 crystals, our DFT code's and VASP's mean charges of an element differed by 0.01 e in the median, and by about 0.3 e at most, in perchlorates, where our DFT code's match a calculation with all the electrons."}, "notes": ["A Bader charge is not an oxidation state: in a salt it's usually smaller, and in an alloy it also counts how the atoms share the space.", "Our own script averages the atoms' charges, and gives any maximum of the density on a bond between two like atoms of a non-metal or metalloid to those atoms.", "Electrons between the atoms, as in an electride, count as an atom's unless the density has a maximum there.", "The remaining notes are on the crystal's structure and ground state.", "r²SCAN can give a metal moments that are too large, or that the real one lacks, and can choose the wrong order."], "structure": {"cell": {"a": 3.963, "c": 7.71}, "sites": [["Y", "1a", 0, 0, 0], ["Sc", "1b", 0.5, 0.5, 0.2944], ["Nb", "2c", 0.5, 0, 0.6371], ["Ge", "1a", 0, 0, 0.3867], ["Ge", "1b", 0.5, 0.5, 0.8879]], "relaxed_in": "r²SCAN", "starting_structure": "a calculated one from the Open Quantum Materials Database"}, "values": {"mean_charges_e": {"Y": 1.56, "Sc": 1.45, "Nb": 0.4, "Ge": -1.9}, "mean_basin_volumes_Å3": {"Y": 16.5, "Sc": 13.2, "Nb": 17.7, "Ge": 27.9}}, "ground_state": {"method": "r²SCAN", "program": "our DFT code", "energy_above_hull_meV_per_atom": 13, "magnetic_order": "ferromagnetic"}, "run_times": {"this_property": ["Our DFT code, r²SCAN single point with Bader charges (6 atoms, 784 k-points, spin-polarised): 77 s on 4 vCPUs (AMD EPYC)."]}}